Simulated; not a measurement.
{"formula": "Tl4HoEr3S8", "space_group": "R-3m", "property": "relaxed structure and formation energy", "method": {"name": "r²SCAN+rVV10", "program": "our DFT code"}, "notes": ["A learned potential took the relaxation's first steps, and DFT finished it. No distortion of lower symmetry was looked for, except any that an order of spins or orbitals brings, so the crystal may be unstable against one.", "The values with spin–orbit coupling rest on a further run, with no atom moved. All the others leave it out. In our tests on six compounds, our DFT code and VASP differed by 0.01 eV per atom on average in the coupling's effect on the formation energy.", "The hull is built from a list of measured and predicted phases of these elements, in the same method. Most of those were relaxed by a learned potential and then loosely by DFT, which in a few left the potential's cell as it was.", "A label such as Tl1 counts that element's sites, in the structure's order.", "Our list of phases has no other structure of this formula, so none was compared.", "Ho and Er are calculated as trivalent, with their 4f electrons held in the core, so those moments and levels are left out. Their PAW files are pslibrary's, regenerated with an added f projector that was set by agreement with VASP.", "Holding 4f in the core leaves false steps in formation energy from one lanthanide to the next. The energy above the hull mostly cancels these steps. A frozen 4f shell overstates the lanthanides' contraction. In our r²SCAN tests against measured cells, insulators' volumes were typically 2% too large with Pr or Nd and 1 to 2% too small with Dy to Tm, against 0.5% too large with Y, La or Lu.", "The gap in r²SCAN+rVV10 is typically 20 to 30% too narrow, by our tests.", "With spin–orbit coupling a gap in r²SCAN+rVV10 is usually too narrow, so it needn't be nearer the real one than the gap without.", "Its values with spin–orbit coupling are our DFT code's without it, plus the changes that VASP finds in r²SCAN, since our DFT code can't add it with our PAW files that hold 4f electrons in the core."], "caution": "Some of these results are doubtful; see the notes after them.", "structure": {"cell": {"a": 7.898, "c": 22.39}, "sites": [["Tl", "3a", 0, 0, 0], ["Tl", "9e", 0.5, 0, 0], ["Ho", "3b", 0, 0, 0.5], ["Er", "9d", 0.5, 0, 0.5], ["S", "6c", 0, 0, 0.2326], ["S", "18h", 0.1662, 0.8338, 0.1006]], "relaxed_in": "r²SCAN+rVV10", "before_relaxation": {"source": "a calculated one from the Alexandria database", "space_group": "R-3m", "cell": {"a": 7.998, "c": 22.573}, "sites": [["Tl", "3a", 0, 0, 0], ["Tl", "9e", 0.5, 0, 0], ["Ho", "3b", 0, 0, 0.5], ["Er", "9d", 0.5, 0, 0.5], ["S", "6c", 0, 0, 0.232], ["S", "18h", 0.1662, 0.8338, 0.1012]]}}, "values": {"formation_energy_eV_per_atom": -1.74, "energy_above_hull_meV_per_atom": 0, "band_gap_eV": 1.59, "density_g_per_cm3": 7.17, "volume_Å3_per_atom": 25.2, "magnetic_order_without_4f_moments": "none", "formation_energy_with_spin_orbit_eV_per_atom": -1.704, "band_gap_with_spin_orbit_eV": 1.47, "dimensions_of_bonding": 3, "is_polar": false, "nearest_neighbours_Å": {"Er–S": 2.72, "Ho–S": 2.72, "Tl–S": 3.2}, "neighbours": {"Tl1": "6 S at 3.20 Å [TlS₆ octahedron, angles 76 to 104°]", "Tl2": "6 S at 3.21 Å [TlS₆ octahedron, angles 76 to 104°]", "Ho": "6 S at 2.72 Å [HoS₆ octahedron, angles 87 to 93°]", "Er": "6 S at 2.72 Å [ErS₆ octahedron, angles 87 to 93°]", "S1": "3 Er at 2.72 Å and 3 Tl at 3.21 Å", "S2": "2 Er at 2.72 Å, 1 Ho at 2.72 Å and 3 Tl (1 at 3.20 and 2 at 3.21 Å)"}, "shortest_distances_of_other_pairs_Å": {"Tl–Tl": 3.95, "Ho–Er": 3.95, "Er–Er": 3.95}, "lowest_mixture_of_other_formulas": [{"formula": "TlErS2", "space_group": "R-3m", "share_of_atoms": 0.75, "formation_energy_eV_per_atom": -1.74, "structure_is_from": "the Materials Project"}, {"formula": "TlHoS2", "space_group": "R-3m", "share_of_atoms": 0.25, "formation_energy_eV_per_atom": -1.741, "structure_is_from": "the Materials Project"}], "energy_above_that_mixture_meV_per_atom": 0}, "notes_on_the_results": {"notes": ["Through its 6 S, Tl1 shares edges with 6 Tl and 6 Er, and corners with 6 Ho. Through its 6 S, Tl2 shares edges with 6 Tl, 2 Ho and 4 Er, and corners with 6 Er. Through its 6 S, Ho shares edges with 6 Tl and 6 Er, and corners with 6 Tl. Through its 6 S, Er shares edges with 6 Tl, 2 Ho and 4 Er, and corners with 6 Tl.", "The formation energy is relative to hcp Tl, hcp Ho (taken without spin, though weak 5d moments would lower that metal by about 20 meV per atom in r²SCAN with 4f frozen), hcp Er (taken without spin, though weak 5d moments would lower that metal by about 20 meV per atom in r²SCAN with 4f frozen) and orthorhombic S₈.", "No moments survive from a start with parallel spins.", "Whether the band gap is direct is left open, since the calculated cell is nearly 4 copies of a smaller one, whose bands it folds together.", "In VASP's r²SCAN, the gap with spin–orbit coupling is 1.52 eV, against 1.64 eV without it. Its band edges weren't searched for again with spin–orbit coupling, so its gap with that may be too wide."], "on_the_method": {"known_error": "On compounds with a large volume per atom in our tests, it missed measured formation enthalpies by 0.06 eV per atom and volumes by 1.7% on average. Its competing phases and elements may have used any of our builds. Put on one zero, their energies agreed within 0.13 meV per atom in nine of ten, but about one magnetic run in fifty ended in another state."}}, "run_times": {"relaxation_and_ground_state": ["The learned potential PET-OMat, first guess at the structure, which DFT may not use (16 atoms): 9 s on 4 vCPUs (Intel Xeon).", "Our DFT code, r²SCAN+rVV10 single point (16 atoms, 25 k-points, spin-polarised): 29 s on 4 vCPUs (Intel Xeon).", "Our DFT code, r²SCAN+rVV10 relaxation, 2 runs (16 atoms): 8 s (25 k-points, 5 steps) and 19 s (100 k-points, 2 steps) on 16 vCPUs (Intel Xeon).", "Our DFT code, r²SCAN+rVV10 single point with band energies (16 atoms, 25 k-points, bands at 38 k-points): 15 s on 16 vCPUs (Intel Xeon).", "Our DFT code, r²SCAN+rVV10 single point with band energies (16 atoms, 25 k-points, bands at 6 k-points): 20 s on 4 vCPUs (Intel Xeon)."]}}